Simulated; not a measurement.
{"formula": "CdSbI", "space_group": "P2_1/m", "property": "relaxed structure and formation energy", "method": {"name": "r²SCAN+rVV10", "program": "dft", "known_error": "On layered crystals in our tests, it missed measured formation enthalpies by 0.08 eV per atom and volumes by 1.9% on average. Its competing phases and elements may have used any of our builds. Put on one zero, their energies agreed within 0.13 meV per atom in nine of ten, but about one magnetic run in fifty ended in another state."}, "notes": ["A learned potential took the relaxation's first steps, and DFT finished it. No distortion of lower symmetry was looked for, except any that an order of spins or orbitals brings, so the crystal may be unstable against one.", "The values with spin–orbit coupling rest on a further run, with no atom moved. All the others leave it out.", "The hull is built from a list of measured and predicted phases of these elements, in the same method. Most of those were relaxed by a learned potential and then loosely by DFT, which in a few left the potential's cell as it was.", "The formation energy is relative to hcp Cd, rhombohedral Sb and solid I₂.", "Our list of phases has no other structure of this formula, so none was compared."], "caution": "Some of these results are doubtful; see the notes after them.", "structure": {"cell": {"a": 4.903, "b": 4.283, "c": 10.977, "beta": 100.02}, "sites": [["Cd", "2e", 0.0394, 0.25, 0.2127], ["Sb", "2e", 0.4992, 0.25, 0.0851], ["I", "2e", 0.7889, 0.25, 0.6229]], "relaxed_in": "r²SCAN+rVV10", "before_relaxation": {"source": "a calculated one from the Alexandria database", "space_group": "P2_1/m", "cell": {"a": 5.018, "b": 4.352, "c": 11.937, "beta": 101.91}, "sites": [["Cd", "2e", 0.0966, 0.25, 0.1979], ["Sb", "2e", 0.5393, 0.25, 0.0809], ["I", "2e", 0.8244, 0.25, 0.6428]]}}, "values": {"formation_energy_eV_per_atom": -0.347, "energy_above_hull_meV_per_atom": 40, "cohesive_energy_eV_per_atom": 2.21, "band_gap_eV": 0.61, "gap_is_direct": true, "least_direct_gap_eV": 0.61, "density_g_per_cm3": 5.28, "volume_Å3_per_atom": 37.84, "magnetic_order": "none", "formation_energy_with_spin_orbit_eV_per_atom": -0.339, "band_gap_with_spin_orbit_eV": 0.54, "least_direct_gap_with_spin_orbit_eV": 0.54, "dimensions_of_bonding": 2, "is_polar": false, "nearest_neighbours_Å": {"Cd–Sb": 2.77, "Cd–I": 2.83}, "neighbours": {"Cd": "2 Sb at 2.77 and 2.85 Å and 2 I at 2.83 Å [CdSb₂I₂ tetrahedron, angles 98 to 121°]", "Sb": "2 Cd at 2.77 and 2.85 Å and 2 Sb at 2.84 Å", "I": "2 Cd at 2.83 Å (98° apart)"}, "lowest_mixture_of_other_formulas": [{"formula": "Cd2Sb3I", "space_group": "C2/c", "share_of_atoms": 0.667, "formation_energy_eV_per_atom": -0.224, "structure_is_by_analogy": true}, {"formula": "CdI2", "space_group": "P6_3mc", "share_of_atoms": 0.333, "formation_energy_eV_per_atom": -0.71, "structure_is_from": "the Materials Project"}], "energy_above_that_mixture_meV_per_atom": 40}, "notes_on_the_results": {"notes": ["With a gap as narrow as this crystal's, r²SCAN+rVV10 can put the wrong valley lowest, as it does in Ge.", "The strongest bonds, judged by their lengths, form layers, and the shortest contact between those is I–I at 4.15 Å.", "No moments survive from a start with parallel spins.", "The band gap is direct, at the zone-boundary point k = (0, 0, 0.5). Here k is in the reciprocal axes of the conventional cell.", "Spin–orbit coupling changes the gap by at most a third, and on average narrows the direct gaps by under a third of the least one, so the bands are taken not to be inverted by it.", "At its size, the gap in r²SCAN+rVV10 is typically 20 to 40% too narrow, by our tests, and can be under half the real one."]}, "run_times": {"relaxation_and_ground_state": ["The learned potential PET-MAD, first guess at the structure, which DFT may not use (6 atoms): 17 s on 4 vCPUs (AMD EPYC).", "r²SCAN+rVV10 single point, 3 runs (6 atoms): from 9 s (50 k-points) to 23 s (192 k-points) on 4 vCPUs, summing to 43 s.", "r²SCAN+rVV10 relaxation, 2 runs (6 atoms): 7 s (180 k-points, 2 steps) and 26 s (80 k-points, 13 steps) on 16 vCPUs (Intel Xeon).", "r²SCAN+rVV10 single point with band energies (6 atoms, 96 k-points, bands at 182 k-points): 5 s on 16 vCPUs (AMD EPYC).", "r²SCAN+rVV10 single point with band energies (6 atoms, 96 k-points, bands at 11 k-points): 8 s on 4 vCPUs (Intel Xeon).", "r²SCAN+rVV10+SOC single point with band energies, 2 runs (6 atoms, 50 k-points): 4 s (bands at 13 k-points) and 6 s (with a search for the band edges over many further k-points) on 16 vCPUs (AMD EPYC).", "Together these used 17 vCPU-minutes."]}}